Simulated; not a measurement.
{"formula": "Ti5Nb2Au", "space_group": "I4/mmm", "property": "magnetic moments under pressure", "method": {"name": "r²SCAN, from cells of slightly less and more volume with the shape and atoms relaxed, at 0 K", "program": "dft", "known_error": "In our tests of r²SCAN on three strongly magnetic metals, the net moment's fall with pressure was within 12% of the measured one in two of them, but three times too small in YFe₂, and in 29 crystals whose d ln m/d ln V was 1 or more, another meta-GGA found no magnetic order in half, and typically differed by a factor of two in the rest."}, "notes": ["The values leave out spin–orbit coupling.", "The remaining notes are on the crystal's structure and ground state.", "r²SCAN can give a metal moments that are too large, or that the real one lacks, and can choose the wrong order."], "caution": "The crystal's structure or ground state is in some doubt; see the notes after the results.", "values": {"log_moment_slope_with_log_volume": 3.21, "hydrostatic_bulk_modulus_GPa": 135}, "structure": {"cell": {"a": 6.499, "c": 6.447}, "sites": [["Ti", "2a", 0, 0, 0], ["Ti", "8f", 0.25, 0.25, 0.25], ["Nb", "4c", 0, 0.5, 0], ["Au", "2b", 0, 0, 0.5]], "relaxed_in": "r²SCAN", "starting_structure": "a calculated one from the Alexandria database"}, "ground_state": {"method": "r²SCAN", "program": "dft", "energy_above_hull_meV_per_atom": 93, "magnetic_order": "antiferromagnetic"}, "notes_on_the_results": {"notes": ["With 2% less and more volume (steps of 0.02 in ln V), and the shape and atoms relaxed, in the same magnetic order, the pressure changes by +2.80 and −2.58 GPa, which is a bulk modulus of 135 GPa. Each 1% of volume changes a by 0.37% and c by 0.26%.", "The integral of the spin density's size, which is 0.41 μB per atom, changes by −6.14% when squeezed and by +6.70% when stretched, so d ln m/d ln V is 3.21.", "The remaining notes are on the crystal's structure and ground state.", "In its magnetic order, a distortion shifts atoms by up to 0.03 Å, which is averaged out in the structure that is given."]}, "run_times": {"this_property": ["r²SCAN relaxation in a fixed cell, 7 runs (32 atoms, 192 k-points, spin-polarised): from 2.0 min (2 steps) to 5.1 min (3 steps) on 16 vCPUs (Intel Xeon), summing to 24 min."]}}